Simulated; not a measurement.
{"formula": "Na2Ni(NH3)2(NH2)4", "space_group": "I4/m", "property": "band gap under pressure", "method": {"name": "r²SCAN+rVV10, from cells of slightly less and more volume with the shape and atoms relaxed, at 0 K", "program": "dft", "known_error": "In our tests of r²SCAN on nine mostly stiff crystals without moments, the gap's dE/d ln V was on average 1.0 eV from the measured one and its dE/dP 7 meV per GPa, though a soft crystal's error per GPa can be many times that."}, "notes": ["Its molecules, chains or layers are only weakly bound to one another, so the modulus, and any slope per GPa, is rough."], "caution": "Some of these results are doubtful; see the notes after them.", "structure": {"cell": {"a": 8.73, "c": 10.426}, "sites": [["Na", "8h", 0.1273, 0.2156, 0], ["Ni", "4e", 0, 0, 0.1939], ["N", "8h", 0.2256, 0.4756, 0], ["N", "16i", 0.055, 0.7891, 0.1814], ["H", "8h", 0.147, 0.5618, 0], ["H", "16i", -0.0257, 0.716, 0.2173], ["H", "16i", -0.0066, 0.207, 0.4215], ["H", "16i", 0.146, 0.7693, 0.2401]], "relaxed_in": "r²SCAN+rVV10", "starting_structure": "a calculated one from the Materials Project"}, "values": {"gap_slope_with_pressure_meV_per_GPa": 246, "gap_slope_with_log_volume_eV": -3.22, "least_direct_gap_slope_with_log_volume_eV": -3.22, "hydrostatic_bulk_modulus_GPa": 13.1}, "ground_state": {"method": "r²SCAN+rVV10", "program": "dft", "energy_above_hull_meV_per_atom": 0, "band_gap_eV": 1.94, "magnetic_order": "none"}, "notes_on_the_results": {"notes": ["With 2% less and more volume (steps of 0.02 in ln V), and the shape and atoms relaxed, the pressure changes by +0.28 and −0.25 GPa, which is a bulk modulus of 13.1 GPa. Each 1% of volume changes a by 0.35% and c by 0.29%.", "The r²SCAN+rVV10 gap changes by +66 meV when squeezed and by −63 meV when stretched, so dE/d ln V is −3.22 eV and dE/dP is 245.6 meV per GPa.", "The gap stays direct, so the least direct gap has nearly the same slope.", "Its elastic constants didn't settle whether the structure is mechanically stable, and these results are for it with its symmetry kept.", "The remaining notes are on the crystal's structure and ground state.", "In our tests on crystals of molecules, so narrow a gap in r²SCAN+rVV10 was typically 40 to 50% narrower than HSE06's."]}, "run_times": {"this_property": ["r²SCAN+rVV10 relaxation in a fixed cell, 5 runs (46 atoms, 108 k-points): from 12 s (2 steps) to 26 s (7 steps) on 16 vCPUs, summing to 92 s.", "r²SCAN+rVV10 single point with band energies, 3 runs (46 atoms, 3×3×3 k-mesh, bands at 14 k-points): 6 to 8 s each on 16 vCPUs, summing to 20 s.", "Together these used 30 vCPU-minutes."]}}